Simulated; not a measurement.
{"formula": "Zr4Mn7Ge6", "space_group": "Im-3m", "property": "magnetocrystalline anisotropy and orbital moments", "method": {"name": "r²SCAN with spin–orbit coupling, by second variation with a local stand-in for r²SCAN's exchange–correlation kernel in the spins' response", "program": "dft", "known_error": "We haven't tested its orbital moments against measurements."}, "notes": ["Orbital moments are means over a site's atoms, within atomic spheres, in second variation, and positive where parallel to the atom's spin.", "The finest k-mesh has 216 points, with 151 empty bands and a smearing of 0.1 eV.", "The remaining notes are on the crystal's structure and ground state.", "r²SCAN can give a metal moments that are too large, or that the real one lacks, and can choose the wrong order.", "r²SCAN's large moments on Mn made several metals' volumes over 5% too large in our tests."], "values": {"anisotropy_constant_MJ_per_m3": null, "spin_magnetisation_T": 0.59, "orbital_moments_μB": {"spins along a": {"Zr": -0.004, "Mn1": 0.02, "Mn2": 0.008}}}, "structure": {"cell": {"a": 8.152}, "sites": [["Zr", "8c", 0.25, 0.25, 0.25], ["Mn", "2a", 0, 0, 0], ["Mn", "12d", 0.25, 0, 0.5], ["Ge", "12e", 0.3124, 0, 0]], "relaxed_in": "r²SCAN", "starting_structure": "a calculated one from the Open Quantum Materials Database"}, "ground_state": {"method": "r²SCAN", "program": "dft", "energy_above_hull_meV_per_atom": 98, "magnetic_order": "ferrimagnetic"}, "notes_on_the_results": {"notes": ["In the calculated order, spins are parallel out to 4.08 Å, and opposed in all of the Mn1–Mn2 pairs at 4.56 Å and in none of the Mn2–Mn2 pairs at 4.99 Å. An element's sites are numbered as they come in the structure. The real crystal's pattern can be another.", "Spin–orbit coupling is added to the collinear state by second variation. In r²SCAN the spin moments within atomic spheres are Zr −0.25, Mn1 −3.32, Mn2 3.10, Ge −0.05 μB.", "The crystal and its order are cubic, so to second order in the coupling no direction is favoured. The fourth-order constant that is left isn't calculated. In a metal it is usually some hundredths of a MJ/m³, but can be much more where an atom has a large orbital moment."]}, "run_times": {"this_property": ["r²SCAN single point with force-theorem magnetic anisotropy (17 atoms, 6×6×6 k-mesh, spin-polarised): 63 s on 16 vCPUs (Intel Xeon)."]}}